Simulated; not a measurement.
{"series": "CCHCHCHCCHCH2CO*, on the clean faces of conductors", "what_changes": "the face", "about": "These values are gathered from the members' own records, and the series may have further members that aren't given here. A pair of members is compared in the methods that have both. The methods disagree on it if two put it in opposite orders, each by more than any stated margin, and it's otherwise too close to tell if one is within that margin. Signs are counted likewise. A percentage is null where the mean size is within the margin. Agreement between methods doesn't show that they're right.", "quantities": [{"quantity": "the energy of 8 CH4(g) + H2O(g) → CCHCHCHCCHCH2CO* + 14 H2(g), in eV", "methods_and_checks": ["Plane-wave PAW DFT. rev-vdW-DF2 made the structures and vibrations, from starts that learned potentials proposed, and r²SCAN+rVV10, optB88-vdW and RPBE are single points on those structures. optB88-vdW is close kin to rev-vdW-DF2, so their agreement shows little, and RPBE has no dispersion, so it binds large fragments too weakly. A star marks what is adsorbed. Each fragment is alone in its cell on a clean face, where a film that grows is crowded and rough. Energies are electronic, with no zero-point energy unless they say so. Against 9 binding energies of H, O and small molecules on Ru, Rh and Ir, derived from measurements, the mean absolute error was 0.33 eV (29% of the mean size) in rev-vdW-DF2, 0.49 (43%) in r²SCAN+rVV10, 0.33 (29%) in optB88-vdW and 0.29 (25%) in RPBE. In rev-vdW-DF2, all of them were too strong. RPBE's error is mostly that of NH₃ and two alkanes, which it binds too weakly or not at all. In rev-vdW-DF2, 7 differences between them of over 0.2 eV (0.61 on average) were 25% off, and 100% had the right sign. So rev-vdW-DF2 missed our pass mark (0.2 eV and 25%, with differences under 50% off and 85% right in sign). Trends between faces are barely tested. No measured case had a halogen, a precursor or a large ligand, or was on Mo or a compound."], "members": [{"member": "Rh(111)", "rev-vdW-DF2": 7.32, "r²SCAN+rVV10": 8.05, "optB88-vdW": 7.46, "RPBE": 10.68}, {"member": "Rh(211)", "rev-vdW-DF2": 6.88, "r²SCAN+rVV10": 7.66, "optB88-vdW": 7.05, "RPBE": 10.37}], "agreement": {"margin": 0.05, "all methods but RPBE": {"on_each_member's_sign": {"agree": 2, "disagree": 0}, "on_each_pair's_order": {"agree": 1, "disagree": 0}}, "all methods": {"on_each_member's_sign": {"agree": 2, "disagree": 0}, "on_each_pair's_order": {"agree": 1, "disagree": 0}}, "r²SCAN+rVV10 against rev-vdW-DF2": {"on_each_member's_sign": {"agree": 2, "disagree": 0}, "on_each_pair's_order": {"agree": 1, "disagree": 0}, "mean_difference": 0.755, "mean_absolute_difference_as_percent_of_the_mean_size": 10.6, "mean_absolute_difference_in_changes_between_members_as_percent_of_their_mean_size": 11.4}, "optB88-vdW against rev-vdW-DF2": {"on_each_member's_sign": {"agree": 2, "disagree": 0}, "on_each_pair's_order": {"agree": 1, "disagree": 0}, "mean_difference": 0.155, "mean_absolute_difference_as_percent_of_the_mean_size": 2.2, "mean_absolute_difference_in_changes_between_members_as_percent_of_their_mean_size": 6.8}, "RPBE against rev-vdW-DF2": {"on_each_member's_sign": {"agree": 2, "disagree": 0}, "on_each_pair's_order": {"agree": 1, "disagree": 0}, "mean_difference": 3.42, "mean_absolute_difference_as_percent_of_the_mean_size": 48.2, "mean_absolute_difference_in_changes_between_members_as_percent_of_their_mean_size": 29.5}}}]}